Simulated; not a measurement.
{"formula": "KF", "space_group": "Fm-3m", "property": "lattice thermal conductivity", "of": {"temperature_K": 600}, "method": {"name": "the phonons' Boltzmann equation with three-phonon, four-phonon and isotope scattering, and wave-like tunnelling between branches, on forces from r²SCAN", "program": "Our DFT code, phono3py 4.13 and FourPhonon 1.3, with our own scripts for the force constants", "known_error": "In our tests near 300 K, some in PBEsol, crystals that were too anharmonic for this method or had imaginary modes came out at 0.3 to 4 times the measured value."}, "notes": ["Wavevectors q are in the reciprocal axes of the conventional cell.", "The remaining notes are on the crystal's structure and ground state.", "The gap of a halide in r²SCAN is typically 25 to 35% too narrow, by our tests."], "caution": "Some of these results are doubtful; see the notes after them.", "structure": {"cell": {"a": 5.318}, "sites": [["K", "4a", 0, 0, 0], ["F", "4b", 0.5, 0.5, 0.5]], "relaxed_in": "r²SCAN", "starting_structure": "a measured one from the Crystallography Open Database"}, "values": {"conductivity_W_per_m_K": null}, "measured": ["The measured thermal conductivity of the lattice is 7.1 W/(m K), at room temperature (quoted by Abou Haibeh and Huberman, arXiv:2311.05107, 2023).", "Defects scatter too, so a real sample's value tends to lie below a perfect crystal's."], "ground_state": {"method": "r²SCAN", "program": "our DFT code", "energy_above_hull_meV_per_atom": 0, "magnetic_order": "none"}, "notes_on_the_results": {"notes": ["The conductivity isn't settled, since in displacements as large as thermal motion's at 600 K the cubic forces are 41.6% of the harmonic ones, and we trust force constants of the lattice at rest only up to 30%. The fitted force constants give no imaginary phonon.", "Its phonons' widths are on average 14.2% of their frequencies, where we trust this perturbation theory only up to 8%. Without four-phonon scattering, whose calculated rates are unsure once they are so high, the mean width would be 4.4%. The solution itself came to 2.62 W/(m K), as a mean over directions. That and the figures below may be far off, and count as no values. In our tests, crystals that were too anharmonic mostly came out at 0.4 to 0.9 times their measured conductivities, but CuI at 4 times. The force constants were fitted to the forces in 72 randomly displaced supercells, with Born charges found by perturbation theory in our DFT code with r²SCAN.", "The heat capacity is 2.17 MJ/(m³ K). In displacements as large as classical thermal motion's, the cubic forces are 42% of the harmonic ones. The strongest bonds set that figure, which says little of a loosely held atom. Over all the modes, most of which carry little heat, the phonons' widths are on average 14.2% of their frequencies, and would be 4.4% without four-phonon scattering. Four-phonon collisions make 37% of the scattering of those that carry the heat.", "Half of the heat is carried by phonons below 85 cm⁻¹, and nine tenths below 151, in a spectrum that reaches 323. Half is carried by free paths of over 4.5 nm, in modes that hold 5.4% of the heat capacity. Half is carried by phonons that are faster than 2.4 km/s, and half by those that live longer than 1.9 ps. These medians follow whichever modes still carry the heat, so more scattering can raise them.", "By frequency, in steps of 20 cm⁻¹ from zero, the shares of the heat are 6, 15, 12, 13, 17, 14, 10, 6 and 3%, with 4% above 180. By branch, counted from the lowest at each wavevector, they are 41, 30, 24, 0, 0 and 3%.", "These are the 8 modes with the largest shares of the heat on this mesh of 9,261 wavevectors, each with its number of equivalent wavevectors, its frequency, speed and lifetime, and their joint share: branch 3 at q = (1/21, 1/21, 1/21), ×8, 23 cm⁻¹, 4.5 km/s, 40 ps, 5.7%; branch 1 at q = (2/21, 2/21, 0), ×12, 19 cm⁻¹, 2.2 km/s, 47 ps, 1.9%; branch 2 at q = (2/21, 0, 0), ×6, 13 cm⁻¹, 2.2 km/s, 75 ps, 1.8%; branch 1 at q = (2/21, 0, 0), ×6, 13 cm⁻¹, 2.2 km/s, 75 ps, 1.8%; branch 1 at q = (4/21, 2/21, 0), ×24, 29 cm⁻¹, 2.2 km/s, 26 ps, 1.7%; branch 1 at q = (5/21, 1/7, 1/21), ×48, 41 cm⁻¹, 2.6 km/s, 5.5 ps, 1.0%; branch 1 at q = (2/7, 2/21, 0), ×24, 41 cm⁻¹, 2.1 km/s, 17 ps, 0.9%; branch 1 at q = (2/7, 4/21, 0), ×24, 48 cm⁻¹, 2.3 km/s, 13 ps, 0.9%. The modes nearest Γ also stand for the longer waves that the mesh misses, so their shares, and those of the lowest frequencies, depend on the mesh. The four-phonon rates are sampled at random, so the lifetime and share of a mode that is scattered mostly that way can be far off.", "It would be 81% higher without four-phonon scattering, the same with one isotope of each element, and the same by relaxation times, which treat every collision as resisting the flow. The rise without four-phonon scattering is more than those collisions' share suggests, partly since it rests on modes with little other scattering, which are sampled coarsely. Tunnelling between modes gives 9% of it, or 0.22 W/(m K), which is left out of the shares of the heat above. Our own correction for the longest sound waves, which phono3py's mesh samples poorly, gives 5% of the conductivity. In grains of 100 nm, whose walls scatter every phonon, it is 2.28 W/(m K), or 87% as much. Of the heat in those grains, tunnelling aside, half is carried below 92 cm⁻¹ and nine tenths below 155, and the lowest three branches carry 95%. Tunnelling isn't calculated again for the mean values without four-phonon scattering, with one isotope of each element and in grains, but is held at 0.22 W/(m K).", "By the fitted force constants, the lowest optical mode at Γ is 193 cm⁻¹, with 67% of its kinetic energy on F and 33% on K; and the lowest mode of the waves that double the cell, at X, is 85 cm⁻¹, moving the atoms mostly across the wavevector, with 68% of its kinetic energy on K and 32% on F.", "At 600 K its phonons are strongly damped. Heat then also shifts their frequencies, which is left out, and can change the value by a third or more.", "A separate calculation of its harmonic spectrum, by frozen waves, found no imaginary mode at its own wavevectors.", "The remaining notes are on the crystal's structure and ground state.", "Only estimates put some other structures of this formula higher, so one may still be lower. They rest partly on a stored DFT result in ABINIT's r²SCAN, shifted by a fit to the scale of our DFT code's r²SCAN, and partly on a structure that a learned potential relaxed, and DFT didn't."]}, "run_times": {"this_property": ["Drawing of randomly displaced supercells: 2 s on 4 vCPUs (Intel Xeon).", "Our DFT code, r²SCAN single point, 74 runs: from 6 s (20 atoms, 2×2×2 k-mesh) to 18 s (32 atoms, 2×2×2 k-mesh) on 4 vCPUs (AMD EPYC), summing to 13 min.", "Our DFT code, r²SCAN single point, 2 runs (30 atoms, 18 k-points): 11 to 12 s each on 16 vCPUs (AMD EPYC).", "Our DFT code, r²SCAN DFPT permittivity and Born charges with their ground state (2 atoms, 6×6×6 k-mesh, further k-points of its own for the field's response): 6 s on 4 vCPUs (AMD EPYC).", "phono3py and FourPhonon, phonon Boltzmann transport with three-phonon scattering and randomly sampled four-phonon processes, after a fit of force constants to given forces (2 atoms, 9,261 three-phonon q-points): 2.1 min on 16 vCPUs (AMD EPYC).", "Together these used 93 vCPU-minutes."]}}